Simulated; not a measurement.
{"formula": "HfB2O5", "space_group": "P2_1/c", "property": "the elastic constants, and the bulk, shear and Young's moduli, in a hybrid", "method": {"name": "small strains in a hybrid, starting from the crystal as relaxed in B3LYP", "program": "dft", "run_in": "B3LYP", "as_run": ["The DFT code strained the relaxed crystal in B3LYP. Its stresses are corrected for a coarse k-mesh by runs of r²SCAN."], "in_general": "The crystal is strained slightly along each independent direction, in the hybrid that relaxed it and its own magnetic order. Each cell's atoms are relaxed on a coarse k-mesh, and r²SCAN's change of stress on a fine one corrects for that, except in a magnetic or correlated insulator, or where a strain nearly closes r²SCAN's gap. The moduli are Hill's means at 0 K. The DFT code relaxes the crystal and each strained cell's atoms, and gives the stresses. Our own scripts combine them and fit the constants."}, "notes": ["The DFT code strained the relaxed crystal in B3LYP. Its stresses are corrected for a coarse k-mesh by runs of r²SCAN."], "structure": {"cell": {"a": 4.423, "b": 6.941, "c": 9.025, "beta": 90.6}, "sites": [["Hf", "4e", 0.0005, 0.112, 0.1704], ["B", "4e", 0.4665, 0.0874, 0.667], ["B", "4e", 0.471, 0.7303, 0.5761], ["O", "4e", 0.2133, 0.5905, 0.8194], ["O", "4e", 0.2293, 0.5994, 0.5323], ["O", "4e", 0.3097, 0.1548, 0.8086], ["O", "4e", 0.332, 0.6032, 0.1502], ["O", "4e", 0.3517, 0.2226, 0.5558]], "relaxed_in": "B3LYP", "starting_structure": "a calculated one from the Materials Project"}, "values": {"bulk_modulus_in_GPa": 230, "shear_modulus_in_GPa": 141, "Young's_modulus_in_GPa": 351}, "notes_on_the_results": {"notes": ["Elastic constants in GPa (atoms relaxed under strains of about 1%, x along a and y in the plane of a and b): C₁₁ = 407, C₁₂ = 138, C₁₃ = 102, C₂₂ = 455, C₂₃ = 152, C₃₃ = 445, C₄₄ = 154, C₅₅ = 130, C₆₆ = 124, C₁₅ = −26.3, C₂₅ = −1.0, C₃₅ = −25.6, C₄₆ = −10.4.", "A polycrystal, by Hill's mean: bulk modulus 230 GPa, shear modulus 141 GPa, Young's modulus 351 GPa, Poisson's ratio 0.25.", "Held at B3LYP's lattice and not its own, and with its atoms relaxed, r²SCAN gives a bulk modulus of 220 GPa and a shear modulus of 139 GPa."]}, "run_times": {"this_calculation": ["r²SCAN relaxation in a fixed cell for the elastic constants, 9 runs (32 atoms, 72 k-points): from 21 s to 1.9 min (both of those: 6 steps) on 16 vCPUs, summing to 6.5 min.", "B3LYP relaxation in a fixed cell for the elastic constants, 8 runs (32 atoms, 18 k-points): from 21 s to 52 s (both of those: 3 steps) on 16 vCPUs, summing to 4.3 min.", "r²SCAN single point for the elastic constants, 8 runs (32 atoms, 18 k-points): 6 to 7 s each on 4 vCPUs (AMD EPYC), summing to 54 s.", "r²SCAN single point for the elastic constants, 8 runs (32 atoms, 72 k-points): 9 to 20 s each on 16 vCPUs, summing to 1.9 min.", "Together these used 3.4 vCPU-hours."]}}